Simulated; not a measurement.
{"formula": "Ce2UNpN4", "space_group": "P2/m", "property": "Bader charges", "method": {"name": "r²SCAN, with Bader's analysis of the density", "program": "our DFT code", "known_error": "In our tests on over 100 crystals, our DFT code's and VASP's mean charges of an element differed by 0.01 e in the median, and by about 0.3 e at most, in perchlorates, where our DFT code's match a calculation with all the electrons."}, "notes": ["Sites are numbered by element in the order of the structure's list, and are given only where an element's atoms differ by 0.05 e or more.", "A Bader charge is not an oxidation state: in a salt it's usually smaller, and in an alloy it also counts how the atoms share the space.", "Our own script averages the atoms' charges, and gives any maximum of the density on a bond between two like atoms of a non-metal or metalloid to those atoms.", "Electrons between the atoms, as in an electride, count as an atom's unless the density has a maximum there.", "The values leave out spin–orbit coupling.", "The remaining notes are on the crystal's structure and ground state.", "r²SCAN leaves the 4f electron of trivalent Ce at the Fermi level, which can make an insulator a metal. A partly filled 4f shell has several states in r²SCAN, and a calculation can end in one that is up to 0.1 eV per atom above the lowest.", "A partly filled 5f shell has several states in r²SCAN, and a calculation can end in one that is up to 0.1 eV per atom above the lowest, with another gap and another ranking of the magnetic orders. In our tests, r²SCAN's volumes for metals with moments on uranium, plutonium or americium ran from 6% too small to 15% too large. In our tests against measurement, r²SCAN bound U₂N₃ too strongly, by 0.12 to 0.15 eV per atom, though it had UN's formation energy right.", "The ground state's moments on uranium and neptunium are the spins alone, without the orbital moments that spin–orbit coupling brings. The real moments on uranium and neptunium, and their order, may be quite different, and in many such metals they vanish.", "DFT can miss strong correlation in the 5f bands of uranium and neptunium, so the real states at the Fermi level may be quite different.", "r²SCAN can give a metal moments that are too large, or that the real one lacks, and can choose the wrong order."], "caution": "The crystal's structure or ground state is in some doubt; see the notes after the results.", "values": {"mean_charges_e": {"Ce": 1.53, "U": 2.05, "Np": 1.83, "N": -1.74}, "charges_of_unlike_sites_e": {"Ce1": 1.59, "Ce2": 1.47}, "mean_basin_volumes_Å3": {"Ce": 18.9, "U": 17.2, "Np": 17.8, "N": 13.0}}, "structure": {"cell": {"a": 6.096, "b": 3.524, "c": 6.145, "beta": 109.25}, "sites": [["Ce", "1a", 0, 0, 0], ["Ce", "1e", 0.5, 0.5, 0], ["U", "1f", 0, 0.5, 0.5], ["Np", "1g", 0.5, 0, 0.5], ["N", "2m", 0.2319, 0, 0.7226], ["N", "2n", 0.2479, 0.5, 0.2745]], "relaxed_in": "r²SCAN", "starting_structure": "a calculated one from the Alexandria database"}, "ground_state": {"method": "r²SCAN", "program": "our DFT code", "energy_above_hull_meV_per_atom": 0, "magnetic_order": "antiferromagnetic", "kind_of_order_is_decided_in_this_method": false}, "notes_on_the_results": {"notes": ["The remaining notes are on the crystal's structure and ground state.", "The magnetic order is undecided, since the lowest states are too close to rank with confidence."]}, "run_times": {"this_property": ["Our DFT code, r²SCAN single point with Bader charges (16 atoms, 384 k-points, spin-polarised): 3.7 min on 16 vCPUs (AMD EPYC)."]}}